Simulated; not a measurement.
{"property": "formation energy and charge levels of a defect in a 2D semiconductor or insulator", "host": "monolayer ZrS₂ (1T)", "formula": "ZrS2", "defect": "an adatom of Si", "symbol": "Si_ad", "series": ["Adatoms on monolayer ZrS₂, with what is put in changing", "Monolayers with Si as an adatom, with the host changing"], "method": "Plane-wave PAW DFT in our DFT code, on a free-standing monolayer that repeats only in its plane, with no symmetry and no vibrations. r²SCAN+rVV10 made 94 rough relaxations in a cell of 36 sites at one k-point, from different sites, remade bonds, random moves and net spins, and from the lowest neutral shapes among 120 relaxations in a learned potential. The search had no starts from the learned potential PET-MAD. In 3,051 other cases its starts gave a neutral form over 0.1 eV (4% of a typical gap) below the other first starts' in 1.0%, and such a form of another defect in 2.4%. That test covered only neutral states. r²SCAN+rVV10 relaxed the lowest few at each charge in the main cell of 108 sites at Γ, and HSE06, which has no dispersion here, relaxed the lowest few of those, and each charge's shape at the next. r²SCAN+rVV10 also tried HSE06's lowest. rev-vdW-DF2 relaxed only r²SCAN+rVV10's lowest, or failing that HSE06's. Each of these three functionals has its own lattice, which is held. Forces were brought under 0.025 eV/Å. The charges from −2 to +2 were tried. The screened hybrid is a single point on HSE06's structure. It is r²SCAN with a share of exact exchange that follows the sheet's calculated screening, from 9% at short range to 100% at long range. Spin–orbit coupling is only in the values that name it, which are single points with any moment along the normal. Each listed charge's lowest state in the main cell was tested by our DFT code's search for lower electronic states. A charged cell is corrected to a lone defect by our own form of the dielectric-slab correction (after Komsa and others, Phys. Rev. X 4, 031044), with r²SCAN+rVV10's static polarisabilities and the far atoms' potentials.", "lab_check_and_known_error": "This kind missed its lab check for levels, sites and ionisation energies, and passed it for the type of doping. The levels were measured by tunnelling in Mo and W dichalcogenides on substrates, while these sheets are free, and are themselves uncertain by 0.1 to 0.35 eV. With spin–orbit shifts added, HSE06's one-electron levels missed 21 measured depths by 0.30 eV on average (14% of the gap, against a mark of 10%), mostly by being shallower, and ordered 87% of clearly different pairs rightly. Its charge transition levels missed 12 by 0.29 eV (15%), the screened hybrid's by 0.27 (14%), and both ordered only 55% rightly. HSE06 had the measured type of doping in 24 of 26 cases, and the site, shape or spin in 10 of 14, some of them measured on thicker crystals, and two hosts' ionisation energies missed by 3% on average. Before doubtful measurements were set aside those were 25 of 29, 10 of 15 and, for three hosts, 6%. No formation energy was checked against a measurement. In r²SCAN+rVV10, and mostly in Mo and W dichalcogenides, a cell about twice as large moved formation energies and levels by 0.02 eV on average (under 1% of the mean energy or gap), though a shallow carrier's can move by 0.2. In that functional VASP repeated 49 formation energies to 0.02 eV on average (0.7% of their mean size), and 99 levels to under 0.01 eV (0.3% of the gap). In 59 cases from across this kind, a search with three times the starts found an HSE06 state that was over 0.1 eV lower (4% of a typical gap) at 10 of 195 charges, by up to 0.85 eV, though at none in a Mo or W dichalcogenide.", "definitions": "A defect counts as named while its guests stay near their sites and no other atom leaves its own by most of a bond. Other defects of the same atoms, such as swaps, weren't searched in full. Charge transition levels are thermodynamic, between the lowest shapes and spins found at each charge, and include the weakly screened energy of charging a sheet in vacuum. Of the band gaps, only the screened hybrid's and G₀W₀'s have that energy too, so a level just beyond another method's edge (a negative depth) can be inside a free sheet's gap. The screened hybrid's depths can be a few tenths of an eV too large, as its gap is mostly wider than G₀W₀'s and lacks spin–orbit coupling. A substrate or a dielectric would narrow the gap, and make donors and acceptors shallower. A carrier spreads over the cell if its mean weight on the outer half of the atoms is over 60% of that on all. A charge that is only such a carrier isn't counted, and a method that doesn't hold a charge has no value for its levels. A defect that is positive at mid-gap acts as a donor, and one that is negative as an acceptor, while a neutral one may still be a deep trap. There two charges are given where a level lies within 0.1 eV, and a neutral defect's spread carrier counts as given up. The screening length is 2π times the in-plane polarisability. One-electron levels are Kohn–Sham eigenvalues above that method's valence band, aligned by the far atoms with no charge correction. They're among the ten bands on either side of the last filled one, less those that spread over the cell. Without spin or spin–orbit coupling each holds two electrons. HSE06's solid reservoirs have r²SCAN+rVV10's cells, which are scaled to its own minimum unless they hold layers, chains or molecules. In a limit that is rich in one of the host's elements, the monolayer sets the other's, and no further compound is considered. A method in which the monolayer is unstable against its elements has no such limits. Heights count from the bent sheet, and nearest atoms are in Å from the defect's middle, with z along the normal. Moments are Hirshfeld's. A small v is a vacancy.", "notes": ["Si_ad(0) has another spin within 0.05 eV in HSE06, so its spin is undecided.", "Si_ad(-1) has another spin within 0.05 eV in HSE06, so its spin is undecided.", "Si_ad(-2) is counted, in r²SCAN+rVV10 and the runs that start from it, with a net spin of 0 μB and another shape. There: One Si lies 0.95 Å beyond the sheet's outer plane of atoms, with 1 S at 2.23 Å and 2 Zr at 2.87 Å. The sheet bends by 0.2 Å across the cell.", "Si_ad(-2) has another spin within 0.05 eV in HSE06, so its spin is undecided.", "In the screened hybrid the charge -2 is stable over less than 0.15 eV, which is within the method's error."], "host_values": {"lattice_constants_Å": {"HSE06": [3.678], "r²SCAN+rVV10": [3.678], "rev-vdW-DF2": [3.664]}, "bonds_in_HSE06_Å": {"Zr–S": [2.56]}, "band_gap_eV": {"HSE06": 2.05, "screened hybrid": 2.86, "r²SCAN+rVV10": 1.54, "rev-vdW-DF2": 1.14, "r²SCAN+rVV10 with spin–orbit coupling": 1.49, "G₀W₀ from r²SCAN, on HSE06's structure": 2.77}, "valence_band_from_the_vacuum_eV": {"HSE06": -7.11, "screened hybrid": -7.51, "r²SCAN+rVV10": -6.8, "rev-vdW-DF2": -6.59, "r²SCAN+rVV10 with spin–orbit coupling": -6.76}, "static_screening_length_in_r²SCAN+rVV10_Å": 122.3, "carriers_trapped_by_the_perfect_sheet": {"about": "In the same cells and methods, the sheet with no defect was searched for a pair of holes or of electrons that traps itself, from joined atoms and broken bonds, and in HSE06 for a single carrier, from a few distortions. A positive depth means that they are lower trapped than in the band, and a negative one that the state is metastable. No barrier to trapping was calculated, and none of this was checked against a measurement.", "states": [{"carriers": "two holes", "structure_in_HSE06": "Of the host's atoms, these have drawn together: S–S from 3.68 to 2.08 Å. Of the host's atoms, these have drawn apart: S–Zr from 2.56 to 3.67 Å (×2). The sheet bends by 0.3 Å across the cell.", "transition": "(+2/0)", "above_the_valence_band_eV": {"HSE06": -0.04, "screened hybrid": 0.24, "r²SCAN+rVV10": -0.44}}]}, "formation_energy_eV_per_formula_unit": {"HSE06": -5.29, "r²SCAN+rVV10": -5.19, "rev-vdW-DF2": -4.7}}, "formation_energy_when_neutral_eV": {"caution": "Some of these results are doubtful; see the notes after them.", "from diamond-structure Si": {"HSE06": 2.15, "r²SCAN+rVV10": 1.93, "rev-vdW-DF2": 1.39}, "notes_on_the_results": {"caution": ["The defect overlaps its images, so this value depends on the cell's size. In r²SCAN+rVV10 it moves by +0.14 eV from Γ to the zone's boundary. In r²SCAN+rVV10 and rev-vdW-DF2 a carrier spreads over the cell, unlike in HSE06."]}}, "energy_released_as_the_free_neutral_atom_joins_the_sheet_eV": {"HSE06": 2.43, "r²SCAN+rVV10": 2.88, "rev-vdW-DF2": 3.23}, "charge_with_the_Fermi_level_at_mid_gap": {"HSE06": "+2", "screened hybrid": "+2", "r²SCAN+rVV10": "+2", "rev-vdW-DF2": "+2 or +1"}, "charges_stable_within_the_gap": {"HSE06": [2, 1, 0], "screened hybrid": [2, 1, 0, -1, -2]}, "charge_transition_levels": [{"transition": "(+2/+1)", "caution": "Some of these results are doubtful; see the notes after them.", "from_the_vacuum_eV": {"HSE06": -5.64, "screened hybrid": -5.65, "r²SCAN+rVV10": -5.8, "rev-vdW-DF2": -5.98, "r²SCAN+rVV10 with spin–orbit coupling": -5.8}, "above_the_valence_band_eV": {"HSE06": 1.47, "screened hybrid": 1.86, "r²SCAN+rVV10": 1.0, "rev-vdW-DF2": 0.61, "r²SCAN+rVV10 with spin–orbit coupling": 0.96}, "below_the_conduction_band_eV": {"HSE06": 0.58, "screened hybrid": 1.0, "r²SCAN+rVV10": 0.54, "rev-vdW-DF2": 0.52, "r²SCAN+rVV10 with spin–orbit coupling": 0.54}, "notes_on_the_results": {"caution": ["A carrier spreads over the cell, so this is a shallow, band-like level whose depth is mostly set by the cell's size, above all in the screened hybrid. In r²SCAN+rVV10 it moves by +0.05 eV from Γ to the zone's boundary."]}}, {"transition": "(+1/0)", "caution": "Some of these results are doubtful; see the notes after them.", "from_the_vacuum_eV": {"HSE06": -5.34, "screened hybrid": -5.35, "r²SCAN+rVV10": -5.5, "rev-vdW-DF2": -5.68, "r²SCAN+rVV10 with spin–orbit coupling": -5.5}, "above_the_valence_band_eV": {"HSE06": 1.77, "screened hybrid": 2.16, "r²SCAN+rVV10": 1.3, "rev-vdW-DF2": 0.92, "r²SCAN+rVV10 with spin–orbit coupling": 1.26}, "below_the_conduction_band_eV": {"HSE06": 0.28, "screened hybrid": 0.7, "r²SCAN+rVV10": 0.23, "rev-vdW-DF2": 0.22, "r²SCAN+rVV10 with spin–orbit coupling": 0.23}, "notes_on_the_results": {"caution": ["A carrier spreads over the cell at one of the two charges, so this value depends on the cell's size. In r²SCAN+rVV10 it moves by +0.05 eV from Γ to the zone's boundary."]}}, {"transition": "(0/-1)", "caution": "Some of these results are doubtful; see the notes after them.", "from_the_vacuum_eV": {"HSE06": -5.02, "screened hybrid": -5.04}, "above_the_valence_band_eV": {"HSE06": 2.09, "screened hybrid": 2.47}, "below_the_conduction_band_eV": {"HSE06": -0.04, "screened hybrid": 0.39}, "notes_on_the_results": {"caution": ["The defect overlaps its images, so this value depends on the cell's size."]}}, {"transition": "(-1/-2)", "caution": "Some of these results are doubtful; see the notes after them.", "from_the_vacuum_eV": {"HSE06": -4.62, "screened hybrid": -4.66}, "above_the_valence_band_eV": {"HSE06": 2.48, "screened hybrid": 2.85}, "below_the_conduction_band_eV": {"HSE06": -0.43, "screened hybrid": 0.01}, "notes_on_the_results": {"caution": ["The defect overlaps its images, so this value depends on the cell's size. At the charge -2, r²SCAN+rVV10 has another shape or spin than HSE06, and rev-vdW-DF2 starts from that. At the charge -2 the carrier is lower when spread over the cell in r²SCAN+rVV10, where a higher state that holds it is counted."]}}], "agreement_of_the_methods": "HSE06, r²SCAN+rVV10 and rev-vdW-DF2 agree on the sign of the formation energy from the elements, and span 0.76 eV, or 35% of the largest. HSE06, screened hybrid, r²SCAN+rVV10 and rev-vdW-DF2 agree on its charge at mid-gap, though a level lies close to there. From the vacuum, the 4 functionals' (+2/+1) levels span 0.34 eV, or 17% of HSE06's gap. From the vacuum, the 4 functionals' (+1/0) levels span 0.34 eV, or 17% of HSE06's gap. From the vacuum, the 2 functionals' (0/-1) levels span 0.02 eV, or 1% of HSE06's gap. From the vacuum, the 2 functionals' (-1/-2) levels span 0.04 eV, or 2% of HSE06's gap.", "states": [{"charge": 2, "method": "HSE06", "net_spin_μB": 0, "structure": "One Si lies 1.27 Å beyond the sheet's outer plane of atoms, in line with a site of Zr along the normal, with 3 S at 2.34 Å and 1 Zr at 3.15 Å. The sheet bends by 0.3 Å across the cell.", "Bader_charges_e": ["Si +1.35"], "one_electron_levels_in_the_gap_eV": {"HSE06": [], "r²SCAN+rVV10 with spin–orbit coupling": []}, "charge_correction_eV": 1.87, "nearest_atoms": ["Si 0.00 0.00 2.44", "S 1.68 -0.97 1.13", "S 0.00 1.94 1.13", "S -1.69 -0.97 1.13", "Zr -0.01 0.00 -0.71"], "next_states_found": [{"higher_by_eV": {"HSE06": 0.1}, "net_spin_μB": 0, "structure": "One Si lies 1.23 Å beyond the sheet's outer plane of atoms, in line with a site of S on the sheet's far side along the normal, with 3 S at 2.33 Å. The sheet bends by 0.2 Å across the cell."}]}, {"charge": 1, "method": "HSE06", "net_spin_μB": 1, "structure": "One Si lies 1.26 Å beyond the sheet's outer plane of atoms, in line with a site of Zr along the normal, with 3 S at 2.33 (×2) and 2.34 Å and 1 Zr at 3.12 Å. The sheet bends by 0.3 Å across the cell.", "largest_moments_μB": ["Zr 0.05", "Zr 0.05"], "Bader_charges_e": ["Si +1.34"], "electrons_spread_over_the_cell": 1, "one_electron_levels_in_the_gap_eV": {"HSE06": [], "r²SCAN+rVV10 with spin–orbit coupling": []}, "charge_correction_eV": 0.51, "nearest_atoms": ["Si 0.00 0.00 2.46", "S 0.00 1.94 1.18", "S 1.68 -0.97 1.18", "S -1.69 -0.98 1.17", "Zr -0.01 0.00 -0.66"], "next_states_found": [{"higher_by_eV": {"HSE06": 0.11}, "net_spin_μB": 1, "structure": "One Si lies 1.22 Å beyond the sheet's outer plane of atoms, in line with a site of S on the sheet's far side along the normal, with 3 S at 2.32 Å. The sheet bends by 0.2 Å across the cell."}]}, {"charge": 0, "method": "HSE06", "net_spin_μB": 2, "structure": "One Si lies 1.26 Å beyond the sheet's outer plane of atoms, in line with a site of Zr along the normal, with 3 S at 2.31 and 2.33 (×2) Å and 1 Zr at 3.09 Å. The sheet bends by 0.2 Å across the cell.", "largest_moments_μB": ["Zr 0.11", "Zr 0.11", "Zr 0.10", "Zr 0.08", "Zr 0.08", "Zr 0.08", "Zr 0.07"], "Bader_charges_e": ["Si +1.32"], "one_electron_levels_in_the_gap_eV": {"HSE06": ["1.83 (×2): up, filled, 59% on Zr, 40% on S"], "r²SCAN+rVV10 with spin–orbit coupling": []}, "nearest_atoms": ["Si 0.00 0.00 2.50", "S -1.67 -0.97 1.23", "S 0.02 1.96 1.23", "S 1.71 -0.97 1.23", "Zr 0.02 0.01 -0.60"], "next_states_found": [{"higher_by_eV": {"HSE06": 0.0}, "net_spin_μB": 0, "structure": "One Si lies 1.20 Å beyond the sheet's outer plane of atoms, in line with a site of Zr along the normal, with 3 S at 2.40 (×2) and 2.43 Å and 1 Zr at 2.75 Å."}]}, {"charge": -1, "method": "HSE06", "net_spin_μB": 3, "structure": "One Si lies 1.26 Å beyond the sheet's outer plane of atoms, in line with a site of Zr along the normal, with 3 S at 2.33 Å and 1 Zr at 3.02 Å. The sheet bends by 0.2 Å across the cell.", "largest_moments_μB": ["Zr 0.24", "Zr 0.15", "Zr 0.15", "Zr 0.15", "Zr 0.15", "Zr 0.15", "Zr 0.15"], "Bader_charges_e": ["Si +1.28"], "one_electron_levels_in_the_gap_eV": {"HSE06": ["1.76: up, filled, 56% on Zr, 42% on S", "1.79 (×2): up, filled, 59% on Zr, 39% on S"]}, "charge_correction_eV": 0.37, "nearest_atoms": ["Si 0.00 0.00 2.54", "S 0.00 1.97 1.31", "S -1.71 -0.99 1.31", "S 1.71 -0.99 1.31", "Zr 0.00 0.00 -0.48"], "next_states_found": [{"higher_by_eV": {"HSE06": 0.03}, "net_spin_μB": 1, "structure": "One Si lies 1.20 Å beyond the sheet's outer plane of atoms, in line with a site of Zr along the normal, with 3 S at 2.39 (×2) and 2.41 Å and 1 Zr at 2.75 Å."}]}, {"charge": -2, "method": "HSE06", "net_spin_μB": 2, "structure": "One Si lies 1.21 Å beyond the sheet's outer plane of atoms, in line with a site of Zr along the normal, with 3 S at 2.37 Å and 1 Zr at 2.77 Å.", "largest_moments_μB": ["Zr 0.13", "Zr 0.11", "Zr 0.11", "Zr 0.11", "Zr 0.11", "Zr 0.11", "Zr 0.11"], "Bader_charges_e": ["Si +0.95"], "one_electron_levels_in_the_gap_eV": {"HSE06": ["1.54: up, filled, 49% on Zr, 43% on S, 8% on Si", "1.81 (×2): up, filled, 60% on Zr, 39% on S", "1.58: down, filled, 49% on Zr, 43% on S, 8% on Si"], "r²SCAN+rVV10 with spin–orbit coupling": ["0.88 (×2): filled", "1.19 (×2): filled"]}, "charge_correction_eV": 1.68, "nearest_atoms": ["Si 0.00 0.00 2.57", "S -1.80 -1.04 1.43", "S 1.81 -1.04 1.44", "S 0.00 2.09 1.44", "Zr 0.00 0.01 -0.20"], "next_states_found": [{"higher_by_eV": {"HSE06": 0.04}, "net_spin_μB": 0, "structure": "One Si lies 1.20 Å beyond the sheet's outer plane of atoms, in line with a site of Zr along the normal, with 3 S at 2.38 Å and 1 Zr at 2.75 Å."}]}], "lowest_neutral_shapes_of_the_search": [{"method": "r²SCAN+rVV10, roughly, in the small cell", "above_the_lowest_eV": 0.0, "net_spin_μB": 0, "structure": "One Si lies 1.21 Å beyond the sheet's outer plane of atoms, in line with a site of Zr along the normal, with 3 S at 2.35, 2.43 and 2.48 Å and 1 Zr at 2.73 Å."}, {"method": "r²SCAN+rVV10, roughly, in the small cell", "above_the_lowest_eV": 0.06, "net_spin_μB": 2, "structure": "One Si lies 1.29 Å beyond the sheet's outer plane of atoms, in line with a site of Zr along the normal, with 3 S at 2.30 and 2.36 (×2) Å and 1 Zr at 3.07 Å."}, {"method": "r²SCAN+rVV10, roughly, in the small cell", "above_the_lowest_eV": 0.18, "net_spin_μB": 2, "structure": "One Si lies 1.20 Å beyond the sheet's outer plane of atoms, in line with a site of S on the sheet's far side along the normal, with 3 S at 2.30 and 2.32 (×2) Å."}, {"method": "r²SCAN+rVV10, roughly, in the small cell", "above_the_lowest_eV": 0.3, "net_spin_μB": 0, "structure": "One Si lies 1.04 Å beyond the sheet's outer plane of atoms, in a hollow, with 3 S at 2.36 (×2) and 2.41 Å and 1 Zr at 2.91 Å."}], "run_times": ["r²SCAN+rVV10 single point in our DFT code (36 atoms): 11 s on 4 vCPUs (AMD EPYC).", "r²SCAN+rVV10 rough relaxations of the search, up to eight in turn, in our DFT code, 18 runs (37 atoms): 81 to 1,148 s each on 4 vCPUs (AMD EPYC 9755).", "relaxations with a learned potential, and not DFT (37 atoms): 9 s on one shared H100.", "r²SCAN+rVV10 single point in our DFT code, 6 runs (108 to 109 atoms): 29 to 238 s each on 16 vCPUs (AMD EPYC, AMD EPYC 9755).", "r²SCAN+rVV10 relaxation in our DFT code, 15 runs (109 atoms): 76 to 746 s each on 16 vCPUs (AMD EPYC 9755, Intel Xeon 6975P-C).", "HSE06 single point in our DFT code (108 atoms): 15 s on one H200.", "HSE06 relaxation in our DFT code, 11 runs (109 atoms): 12 to 23 s each on one H100.", "HSE06 search for a lower electronic state in our DFT code, 8 runs (109 atoms): 28 to 106 s each on one H100.", "r²SCAN+rVV10 search for a lower electronic state in our DFT code, 7 runs (109 atoms): 260 to 1,495 s each on 16 vCPUs (AMD EPYC 9755, Intel Xeon 6975P-C).", "screened hybrid single point in our DFT code (108 atoms): 24 s on one H100.", "screened hybrid single point with a search for a lower electronic state in our DFT code, 5 runs (109 atoms): 39 to 109 s each on one H100.", "rev-vdW-DF2 single point in our DFT code (108 atoms): 21 s on 16 vCPUs (AMD EPYC).", "rev-vdW-DF2 relaxation with a search for a lower electronic state in our DFT code, 5 runs (109 atoms): 160 to 397 s each on 16 vCPUs (AMD EPYC 9755).", "r²SCAN+rVV10 spin–orbit single point in our DFT code (108 atoms): 16 s on one H200.", "r²SCAN+rVV10 spin–orbit single point with a search for a lower electronic state in our DFT code, 4 runs (109 atoms): 16 to 40 s each on one H100."]}